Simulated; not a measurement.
{"formula": "VBO3", "space_group": "R-3c", "property": "vacancy", "of": {"defect": "O vacancy", "charge": 0}, "method": {"name": "r²SCAN+U (U = 1 eV on V) supercell, relaxed in a fixed cell", "program": "dft", "known_error": ""}, "notes": ["It is in a ferromagnetic supercell of 110 atoms that repeats every 10.1 Å.", "With a U, the energy of elemental O has a shift that is fitted to measured formation enthalpies.", "In the compound the chemical potential of O is at most its element's, and wherever it is lower, the vacancy costs less by as much.", "Only the neutral defect was calculated, though in a crystal with a gap a charged one may cost less.", "The remaining notes are on the crystal's structure and ground state.", "The measured crystal that matches it was made under high pressure, and may be only metastable at normal pressure.", "In our tests on oxides, the gap in r²SCAN with a U missed measured ones by 0.5 eV on average, and was about as often too wide as too narrow.", "r²SCAN+U can choose the wrong magnetic order, or give one to a crystal that really has none."], "caution": "Some of these results are doubtful; see the notes after them.", "values": {"formation_energy_with_its_atom_put_in_its_element_eV": 6.79, "element_as": "O₂'s fitted energy", "change_of_net_moment_muB": 0.0}, "structure": {"cell": {"a": 4.628, "c": 14.55}, "sites": [["V", "6b", 0, 0, 0], ["B", "6a", 0, 0, 0.25], ["O", "18e", 0.2976, 0, 0.25]], "relaxed_in": "r²SCAN+U (U = 1 eV on V)", "starting_structure": "a measured one from the Crystallography Open Database"}, "ground_state": {"method": "r²SCAN+U", "program": "dft", "energy_above_hull_meV_per_atom": 0, "magnetic_order": "ferromagnetic"}, "notes_on_the_results": {"notes": ["Relaxing moves the nearest atom, B, by 0.16 Å inwards.", "The crystal's gap in r²SCAN+U is 1.13 eV, and the vacancy leaves no level deep in it, and no free electrons or holes. Its filled levels lie up to about 0.2 eV above the valence band, so any electrons that it frees lie there or lower.", "Taken as a simple anion's, the vacancy frees two electrons. A U can hold them on single atoms, so relaxations were started with them on chosen atoms, and with none chosen. In the lowest, no single atom with a U takes up much of them. Every start ended in that state. Other placements may be lower.", "A learned potential (PET-OMat) gave DFT its first guess. It also pushed the atoms around this vacancy to look for other minima, and the lowest that it reached in that way led DFT to a higher form. Also relaxed: the same site from a pushed guess, 0.41 eV higher (its largest move is B's 0.59 Å and its highest filled level lies about 1.0 eV above the valence band)."]}, "run_times": {"this_property": ["The learned potential PET-OMat, relaxations of a supercell with a vacancy (109 atoms, 1 defect position): 90 s on 16 vCPUs (Intel Xeon).", "r²SCAN+U relaxation in a fixed cell, 7 runs (8 k-points, spin-polarised): from 92 s (110 atoms, 6 steps) to 3.4 min (109 atoms, 10 steps) on 16 vCPUs (AMD EPYC), summing to 17 min.", "r²SCAN+U single point (10 atoms, 88 k-points, spin-polarised): 15 s on 4 vCPUs (AMD EPYC).", "r²SCAN+U single point, 2 runs (spin-polarised): 13 s (10 atoms, 297 k-points) and 5.2 min (109 atoms, 3×3×3 k-mesh) on 16 vCPUs.", "Together these used 6.5 vCPU-hours.", "Its runs, timed or not, include those on the perfect crystal, but not any shared ones behind its element's energy."]}}